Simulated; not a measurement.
{"formula": "Hf3Pd12Al", "space_group": "P4/mmm", "property": "electric field gradients and quadrupole couplings", "method": {"name": "r²SCAN", "program": "our DFT code", "known_error": "In our tests on 74 crystals, 83 quadrupole couplings of various elements lay typically 10% from the measured ones, and within 25% four times in five, though small ones can be far off."}, "notes": ["The gradients are for atoms at rest. Vzz is the tensor's principal value of largest size. A coupling is the size of eQVzz/h, for the isotope's tabulated quadrupole moment Q (Stone, IAEA, INDC(NDS)-0833, 2021). A site's number counts its element's sites in the structure's order.", "Spin–orbit coupling is left out, which can move the gradients at and beside Hf. In our tests it moved some heavy elements' by next to nothing, and Bi's in Bi₂Se₃ by over half."], "caution": "Some of these results are doubtful; see the notes after them.", "values": {"sites": {"Hf1": {"Vzz_1e21_V_per_m2": 0.54, "asymmetry": 0.0, "isotope": "177Hf", "quadrupole_coupling_size_MHz": 44.1, "highest_NQR_line_MHz": 9.45}, "Hf2": {"Vzz_1e21_V_per_m2": 0.55, "asymmetry": 0.0, "isotope": "177Hf", "quadrupole_coupling_size_MHz": 44.7, "highest_NQR_line_MHz": 9.57}, "Pd1": {"Vzz_1e21_V_per_m2": -9.31, "asymmetry": 0.0, "isotope": "105Pd", "quadrupole_coupling_size_MHz": 149, "highest_NQR_line_MHz": 44.6}, "Pd2": {"Vzz_1e21_V_per_m2": -7.55, "asymmetry": 0.0, "isotope": "105Pd", "quadrupole_coupling_size_MHz": 120, "highest_NQR_line_MHz": 36.1}, "Pd3": {"Vzz_1e21_V_per_m2": -10.1, "asymmetry": 0.0, "isotope": "105Pd", "quadrupole_coupling_size_MHz": 161, "highest_NQR_line_MHz": 48.3}, "Pd4": {"Vzz_1e21_V_per_m2": -8.99, "asymmetry": 0.0, "isotope": "105Pd", "quadrupole_coupling_size_MHz": 143, "highest_NQR_line_MHz": 43.0}, "Pd5": {"Vzz_1e21_V_per_m2": -9.63, "asymmetry": 0.08, "isotope": "105Pd", "quadrupole_coupling_size_MHz": 154, "highest_NQR_line_MHz": 46.1}, "Al": {"Vzz_1e21_V_per_m2": 0.01}}}, "structure": {"cell": {"a": 3.963, "c": 15.756}, "sites": [["Hf", "1a", 0, 0, 0], ["Hf", "2g", 0, 0, 0.2569], ["Pd", "1c", 0.5, 0.5, 0], ["Pd", "1d", 0.5, 0.5, 0.5], ["Pd", "2h", 0.5, 0.5, 0.2522], ["Pd", "4i", 0, 0.5, 0.1261], ["Pd", "4i", 0, 0.5, 0.3791], ["Al", "1b", 0, 0, 0.5]], "relaxed_in": "r²SCAN", "starting_structure": "a calculated one from the Alexandria database"}, "ground_state": {"method": "r²SCAN", "program": "our DFT code", "energy_above_hull_meV_per_atom": 0, "magnetic_order": "none"}, "notes_on_the_results": {"notes": ["At Al, a coarser mesh of k-points changes the gradient by 236%.", "By Löwdin's projections, Al's p orbital along the axis of Vzz holds 0.69 electrons, and the two across it 0.66 each on average. These counts move charge from anions to cations, so they compare only between sites with like neighbours, and to about 0.03 electron. In our tests an imbalance of under 0.2 electron followed the gradient poorly.", "The gradient at Pd1, Pd2, Pd3, Pd4 and Pd5 is what is left of large parts that cancel. In our repeats of gradients over 0.3 × 10²¹ V/m² that passed our other checks, our DFT code's and VASP's sizes differed by over a quarter at 3 of 36 sites of Pd and 12 of 55 of Pt.", "At Hf1, Hf2, Pd1, Pd2, Pd3, Pd4 and Pd5, a coarser mesh of k-points may change the gradient by up to a quarter, or by 0.04 × 10²¹ V/m² where it is small.", "At Al the asymmetry comes out as 0.00, with Vzz along c, and 27Al's coupling and highest NQR line as 0.035 and 0.011 MHz. Only Vzz is given as a value, and it shows only that the gradient is near zero, since in a metal so small a one may be mostly the k-mesh's noise."]}, "run_times": {"this_property": ["Our DFT code, r²SCAN single point with electric field gradients (16 atoms, 768 k-points): 32 s on 16 vCPUs (Intel Xeon).", "Our DFT code, r²SCAN single point with electric field gradients (16 atoms, 392 k-points): 1.7 min on 4 vCPUs (Intel Xeon).", "Our DFT code, r²SCAN single point (16 atoms, 864 k-points): 58 s on 16 vCPUs (Intel Xeon).", "Together these used 31 vCPU-minutes."]}}